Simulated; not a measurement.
{"formula": "CuInO2", "space_group": "R-3m", "property": "Seebeck coefficient against doping and temperature", "of": {"carriers": "electrons"}, "method": {"name": "Boltzmann equation at a constant relaxation time, on r²SCAN's bands with spin–orbit coupling", "program": "The DFT code and BoltzTraP2 26.3.1", "known_error": "In our tests on 18 doped crystals with gaps under 1 eV in r²SCAN, it missed 76 measured coefficients by 24 μV/K in the median, and nine in ten by under 100."}, "notes": ["BoltzTraP2 interpolated the bands from 370 k-points that symmetry leaves distinct, and misses further points near the edges by about 1 meV.", "Each mass is that of one parabolic band with as many electrons and the same conductivity or Seebeck coefficient. Those are of the electrons alone, and count the undoped crystal's own among them.", "The values without an axis are for grains of all orientations side by side.", "While one sign of carrier conducts, the coefficient depends on how the relaxation time changes with energy, and not on its length. The second set of values has scattering in proportion to the density of states, which in doped crystals missed measurements by more, nearly always falling short, and sometimes had the wrong sign.", "The highest power factor is sought among the dopings of 10¹⁷ to 10²¹ per cm³ that give the coefficient the carriers' own sign, and leave the Fermi level within 0.5 eV of the gap.", "Doping only moves the Fermi level in the static crystal's bands, which is crude at 10²¹ per cm³. Phonon drag and polarons are left out, and whether the crystal can be so doped or so heated isn't calculated.", "The remaining notes are on the crystal's structure and ground state.", "r²SCAN binds monovalent Cu in oxides too weakly against divalent Cu and the metal, by about 0.1 eV for each Cu atom in our test against measurement. So it makes Cu₂O unstable against CuO and Cu, though the real one is stable.", "r²SCAN puts Cu's and Ag's filled d levels too high, so such a compound's gap is typically 0.8 to 1.5 eV too narrow, and can close."], "caution": "Some of these results are doubtful; see the notes after them.", "structure": {"cell": {"a": 3.307, "c": 17.317}, "sites": [["Cu", "3a", 0, 0, 0], ["In", "3b", 0, 0, 0.5], ["O", "6c", 0, 0, 0.1056]], "relaxed_in": "r²SCAN", "starting_structure": "a measured one from the Crystallography Open Database"}, "values": {"net_doping_per_cm3": [1e+18, 1e+19, 1e+20, 1e+21], "seebeck_coefficient_microvolt_per_K": {"300 K": [-407, -216, -70, null], "600 K": [-452, -301, -126, null], "900 K": [-231, -292, -168, null]}, "seebeck_coefficient_with_scattering_by_density_of_states_microvolt_per_K": {"300 K": [-359, -174, -47, null], "600 K": [-439, -256, -92, null], "900 K": [-344, -288, -128, null]}, "seebeck_coefficient_by_axis_microvolt_per_K": {"a": {"300 K": [-407, -216, -70, null], "600 K": [-441, -301, -126, null], "900 K": [-185, -278, -168, null]}, "c": {"300 K": [-408, -217, -70, null], "600 K": [-480, -302, -126, null], "900 K": [-364, -328, -168, null]}}, "conductivity_over_relaxation_time_1e18_per_ohm_m_s": {"300 K": [0.055, 0.54, 5.3, null], "600 K": [0.062, 0.54, 5.3, null], "900 K": [0.38, 0.68, 5.2, null]}, "conductivity_over_relaxation_time_by_axis_1e18_per_ohm_m_s": {"a": {"300 K": [0.058, 0.58, 5.6, null], "600 K": [0.066, 0.57, 5.6, null], "900 K": [0.42, 0.73, 5.5, null]}, "c": {"300 K": [0.048, 0.48, 4.8, null], "600 K": [0.054, 0.48, 4.7, null], "900 K": [0.29, 0.59, 4.6, null]}}, "undoped_seebeck_coefficient_microvolt_per_K": {"600 K": -324, "900 K": -212}, "undoped_seebeck_coefficient_with_scattering_by_density_of_states_microvolt_per_K": {"600 K": -526, "900 K": -351}, "undoped_seebeck_coefficient_by_axis_microvolt_per_K": {"a": {"600 K": -256, "900 K": -160}, "c": {"600 K": -520, "900 K": -365}}, "undoped_conductivity_over_relaxation_time_1e18_per_ohm_m_s": {"600 K": 0.025, "900 K": 0.35}, "undoped_conductivity_over_relaxation_time_by_axis_1e18_per_ohm_m_s": {"a": {"600 K": 0.028, "900 K": 0.4}, "c": {"600 K": 0.019, "900 K": 0.27}}, "undoped_carriers_of_each_sign_per_cm3": {"600 K": 3.9e+17, "900 K": 5.6e+18}, "fermi_level_above_the_conduction_band_bottom_eV": {"300 K": [-0.06, 0.01, 0.15, null], "600 K": [-0.16, -0.04, 0.13, null], "900 K": [-0.16, -0.1, 0.11, null]}, "conductivity_mass_in_electron_masses": {"300 K": [0.52, 0.52, 0.53, null], "600 K": [0.52, 0.53, 0.53, null], "900 K": [0.53, 0.53, 0.54, null]}, "seebeck_mass_in_electron_masses": {"300 K": [0.51, 0.51, 0.52, null], "600 K": [0.52, 0.52, 0.52, null], "900 K": [0.52, 0.52, 0.52, null]}, "highest_power_factor_over_relaxation_time_1e10_W_per_m_K2_s": {"300 K": 3.0, "600 K": 8.4, "900 K": 15}, "doping_at_that_power_factor_per_cm3": {"300 K": 3e+19, "600 K": 9e+19, "900 K": 2e+20}, "seebeck_coefficient_at_that_power_factor_microvolt_per_K": {"300 K": -130, "600 K": -134, "900 K": -134}, "gap_of_these_bands_eV": 0.67}, "ground_state": {"method": "r²SCAN", "program": "dft", "energy_above_hull_meV_per_atom": 21, "magnetic_order": "none"}, "notes_on_the_results": {"notes": ["The undoped crystal's own electrons and holes change the coefficient by 10 μV/K or more up to 10¹⁸ per cm³ at 600 K and up to 10¹⁹ at 900 K, and the second set's often at heavier doping and lower temperature too. Those values hang on the gap, and on giving electrons and holes the same relaxation time. r²SCAN usually makes a gap too narrow. HSE06 gives these bands a gap of 1.68 eV.", "The bands have a gap of 0.67 eV, against a gap of 0.68 eV without spin–orbit coupling.", "Within 0.3 eV of their bottom, the conduction bands have minima at Γ (one valley).", "The undoped values hang on the gap, and the coefficient above all on the assumption that electrons and holes have the same relaxation time. At 300 K the gap is too wide for the sums to give them.", "A null Seebeck coefficient at one doping is where the Fermi level would lie over 0.5 eV beyond the gap, which wasn't calculated."]}, "run_times": {"this_property": ["r²SCAN+SOC single point with band energies, 2 runs (4 atoms, 432 k-points): 25 s (bands at 63 k-points) and 26 s (bands at 98 k-points) on 4 vCPUs (AMD EPYC).", "r²SCAN+SOC single point with band energies (4 atoms, 432 k-points, bands at 249 k-points): 13 s on 16 vCPUs (AMD EPYC).", "BoltzTraP2, band interpolation and Boltzmann transport (4 atoms, 5 bands, 370 irreducible k-points): 12 s on 4 vCPUs (Intel Xeon).", "BoltzTraP2, band interpolation and search for valleys (4 atoms, 5 bands, 370 irreducible k-points): 7 s on 4 vCPUs (Intel Xeon).", "Together these used 8.1 vCPU-minutes."]}}